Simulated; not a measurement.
{"formula": "Yb3Si5", "space_group": "P-62m", "property": "orbital make-up of the electronic states", "method": {"name": "r²SCAN, with Löwdin's projections of the states", "program": "our DFT code", "known_error": "In our tests on 61 crystals, our DFT code and VASP agreed within 0.05 eV on a centre and 1 point on a share nine times in ten, but another choice of orbitals often changes a share by 10 to 60% of itself, and typically moves a centre by 0.1 eV, or by 0.3 for an early metal's d and 0.7 for a metal's p."}, "notes": ["Our DFT code projects the states on free atoms' orbitals, made orthogonal by Löwdin's method, and our own script averages over energy, so counts and shares are approximate.", "A shell's centre is the mean energy of the middle 80% of its filled states, over all its element's atoms, and its marks are the means around their 10% and 90% points. Its count includes its share of the bonds, so a formally empty shell has one too.", "Energies are from the Fermi level, and states are counted down to −12 eV, or −17 for Yb 5d and Si 3p. A shell may have gaps between its marks, so its centre is a mean and needn't be a level. Weight in a distant band can pull a mark far out, and the centre too.", "Densities of states are of both spins, and are converged to about 5%, except beside narrow peaks and in dips. Those at the Fermi level are averaged over about 0.1 eV, so beside a steep edge they take in its tail.", "The rest of the states lies in shells that aren't named, such as most elements' outer s, or in no orbital, as between the atoms. Most metals' empty p shells aren't projected on, so their neighbours' counts and shares take in part of that weight.", "The d shell of Yb is wide enough to take in part of the neighbours' states, so its weight in the filled states and at the Fermi level can be too high.", "These states are calculated without spin–orbit coupling, which would split Yb 4f.", "The remaining notes are on the crystal's structure and ground state.", "r²SCAN binds trivalent Yb too weakly, by about 0.6 eV for each Yb atom beyond its usual error, and divalent YbCl₂ by 0.4, in our tests against measurement. It also puts Yb's filled 4f levels too high, which narrows the gap of a compound of divalent Yb or closes it."], "caution": "The crystal's structure or ground state is in some doubt; see the notes after the results.", "structure": {"cell": {"a": 6.658, "c": 4.12}, "sites": [["Yb", "3f", 0.3525, 0, 0], ["Si", "2d", "1/3", "2/3", 0.5], ["Si", "3g", 0.7112, 0, 0.5]], "relaxed_in": "r²SCAN", "starting_structure": "a calculated one from the Materials Project"}, "values": {"filled_shells": {"Yb 5d": {"electrons_per_atom": 2.1, "centre_eV": -3.51, "lower_mark_eV": -9.5, "upper_mark_eV": -0.5}, "Yb 4f": {"electrons_per_atom": 13.7, "centre_eV": -0.32, "lower_mark_eV": -0.5, "upper_mark_eV": -0.2}, "Si 3p": {"electrons_per_atom": 2.7, "centre_eV": -3.17, "lower_mark_eV": -7.4, "upper_mark_eV": -0.9}}, "states_at_the_fermi_level_per_eV_per_atom": 0.86, "mean_states_per_eV_per_atom_in_ranges_from_the_fermi_level": {"−1.5 to 0 eV": 3.83, "−0.3 to 0 eV": 6.9, "0 to 0.3 eV": 0.47, "0 to 1.5 eV": 0.33}, "shares_at_the_fermi_level_percent": {"Yb 4f": 63, "Yb 5d": 17, "Si 3p": 17, "the rest": 3}, "states_at_the_fermi_level_per_eV_per_atom_of_its_element": {"Yb 5d": 0.39, "Yb 4f": 1.44, "Si 3p": 0.23}}, "ground_state": {"method": "r²SCAN", "program": "our DFT code", "energy_above_hull_meV_per_atom": 10, "magnetic_order": "none"}, "notes_on_the_results": {"notes": ["Within 1.5 eV of the Fermi level the density of states, per eV and atom and averaged over about 0.1 eV, is highest (19.54) at −0.30 eV. It stays above half of that from −0.42 to −0.23 eV. Within 1.5 eV of the Fermi level it is lowest (0.12) at +0.85 eV.", "The remaining notes are on the crystal's structure and ground state.", "Spin–orbit coupling takes the ground state's density of states at the Fermi level from 0.86 to 2.41 per eV per atom. So large a change may come from a sharp peak, and is then unreliable."]}, "run_times": {"this_property": ["Our DFT code, r²SCAN single point with density of states (8 atoms, 324 k-points, 2,304-point k-mesh for the density of states): 63 s on 4 vCPUs (AMD EPYC)."]}}